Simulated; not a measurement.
{"step": "Al–O + H₂ → Al–H + H–O", "site": "one of the stack's own Al–O bonds", "place": "1.3 Å into the amorphous Al₂O₃ from interface 1, the upper cation-terminated (001) face of InP under Al₂O₃", "stack": "Al₂O₃ on In-terminated InP(001)", "series": ["the reactions of one bond (at Al210–O110, one of the stack's own Al–O bonds) in a stack of Al₂O₃ on In-terminated InP(001), by the reagent", "the step X–Y + H₂ → X–H + H–Y (X and Y are the bond's own atoms), at the bonds of one interface in a stack of Al₂O₃ on In-terminated InP(001), at interface 1, the upper cation-terminated (001) face of InP under Al₂O₃"], "model": "The clean cell has 262 atoms and is 11.8 × 11.8 Å in the plane. It repeats 19 Å of InP and 13 Å of amorphous Al₂O₃, with no vacuum. The cell is a periodic stack of 19 Å of InP(001), at its own r²SCAN lattice in the plane, and 13 Å of amorphous Al₂O₃, of about 3.2 g/cm³. The channel's two faces have 34 In–O and 2 In–H bonds. The film has just enough oxygen to close every shell. The learned potentials NEP89 and PET-MAD melted the film and cooled it over about 140 ps, with restraints that kept the faces' chosen bonds, the layers and a small dipole, and kept it from crystallising. It was chosen from several such quenches for a clean gap and a weak field in the channel, in r²SCAN, as Al₂O₃ on cation-terminated In₀.₅Ga₀.₅As(001), whose elements were then changed. r²SCAN made and undid 12 defects in it, to let it settle, and relaxed its atoms and its period. A real interface has many local structures, and this is only one model. The disorder of so small a cell leaves a built-in field of about 0.5 V/nm in the film, in HSE06, which shifts its levels with depth.", "method": "Plane-wave PAW DFT in our DFT code, with waves that fade out about a cutoff of 510 eV and end at 561, the one k-point (¼, ¼, ¼) and 0.01 eV of Gaussian smearing. A model of springs sketched routes for this step, with its possible partners and the sides from which they meet. PET-MAD and another learned potential followed those, and proposed 2 routes. The meta-GGA r²SCAN took a single point at each one's top, and relaxed the ends of each, with all atoms free in a fixed lattice. It ran a climbing-image nudged elastic band of five inner images on 1 of them. The screened hybrid HSE06 then relaxed that route's ends and band again. The values in the double range-separated hybrid HISS are single points on HSE06's structures. The values in r²SCAN+rVV10 and the GGA RPBE are single points on r²SCAN's structures. The periodic images of each stage's fitted dipole are removed by this study's own model of layered dielectrics. Every functional's start, top and end were solved with a search for lower electronic states. This is one step at one site of one model, and another mechanism can be lower. The energies have no vibrations, tunnelling or temperature.", "known_errors": "Against 10 measured activation energies of H₂'s reaction with dangling bonds and of the H's loss, with zero-point terms, HSE06 was 0.35 eV off on average (16% of their size). That missed our marks, but beat predicting no change between like cases. The others' mean misses were: HISS 0.36 eV (17%), r²SCAN 0.39 eV (18%). At the Si and Ge of a channel, its barriers counted from H₂ in the gas were on average 0.33 eV too low (21%), and its energies to free an H atom 0.48 eV too high (18%). Some of the measured barriers count from H₂ dissolved in the oxide, which could move that first error by 0.1 eV (6%) either way. Those are all in Si, SiGe, SiC or SiO₂, and no other material's, passivant's or step's energy was checked. In 162 cases drawn at random, a wider search from another seed found a top over 0.1 eV lower in r²SCAN for 11, by up to 1.05 eV (65% of its barrier). In 124 cases, VASP's r²SCAN barrier on the same structures differed by 0.01 eV on average (0.9%).", "notes": ["In HSE06, HISS, r²SCAN, r²SCAN+rVV10 and RPBE the start has spin or a change of bonds elsewhere in the stack. Its energy then depends on this thin cell, so no barrier or reaction energy uses it.", "In HSE06, HISS, r²SCAN, r²SCAN+rVV10 and RPBE the top has spin or a change of bonds elsewhere in the stack. Its energy then depends on this thin cell, so no barrier or reaction energy uses it.", "In HSE06, HISS, r²SCAN, r²SCAN+rVV10 and RPBE the end has spin or a change of bonds elsewhere in the stack. Its energy then depends on this thin cell, so no barrier or reaction energy uses it."], "conventions": "The reaction energy is the end's less the start's. Each is this route's own local minimum, with the reactants or the products side by side, and their lowest form can lie well under it. Atoms keep their numbers in the clean stack, but for added ones and the site's own H, which follow those, and z runs across the layers. Each near atom is given in one periodic image, so a bond may cross the cell's edge. An IAO charge is an atom's charge in our DFT code's intrinsic atomic orbitals.", "bonds_in_HSE06": {"broken": ["In98–O110", "O110–Al210", "H263–H264"], "formed": ["In98–H263", "In103–O110", "O110–H264", "Al210–H263", "Al248–H263"]}, "paths": {"HSE06": {"distance_along_it_angstrom": [0.0, 1.06, 2.73, 4.9, 6.5, 8.54, 10.81], "uncorrected_energy_eV": [0.0, 0.0, 0.17, 0.84, 0.88, 1.36, 0.53], "lengths_angstrom": {"In98–O110": [2.07, 2.07, 2.05, 2.16, 2.18, 2.27, 2.54], "In98–H263": [4.94, 4.35, 3.88, 3.33, 3.59, 2.92, 1.87], "In103–O110": [3.88, 3.88, 3.98, 3.83, 3.23, 2.72, 2.31], "O110–Al210": [1.95, 1.95, 1.92, 2.12, 3.17, 3.65, 3.87], "O110–H264": [2.59, 3.08, 2.34, 1.28, 1.0, 0.97, 0.96], "Al210–H263": [3.72, 3.1, 3.46, 3.24, 3.4, 1.79, 1.92], "Al248–H263": [2.87, 2.71, 2.74, 3.41, 3.41, 2.45, 1.9], "H263–H264": [0.75, 0.75, 0.75, 0.93, 1.33, 1.8, 2.49]}}, "r²SCAN": {"distance_along_it_angstrom": [0.0, 1.63, 2.74, 4.15, 5.73, 7.32, 9.57], "uncorrected_energy_eV": [0.0, 0.22, 0.33, 0.93, 1.09, 1.49, 0.61], "lengths_angstrom": {"In98–O110": [2.08, 2.06, 2.07, 2.17, 2.17, 2.28, 2.53], "In98–H263": [4.93, 3.99, 3.58, 3.38, 3.49, 2.92, 1.88], "In103–O110": [3.87, 3.99, 3.98, 3.77, 3.09, 2.71, 2.32], "O110–Al210": [1.95, 1.92, 1.93, 2.25, 3.34, 3.65, 3.86], "O110–H264": [2.58, 2.14, 1.84, 1.19, 1.03, 0.97, 0.97], "Al210–H263": [3.71, 3.53, 3.5, 3.25, 3.02, 1.8, 1.89], "Al248–H263": [2.88, 2.8, 3.27, 3.41, 3.14, 2.47, 1.89], "H263–H264": [0.75, 0.74, 0.75, 1.01, 1.22, 1.79, 2.47]}}}, "hydrogen's_vibrations_in_r²SCAN": {"moving_atoms_with_all_others_held": ["H263", "H264"], "harmonic_modes_per_cm": {"start": [267, 377, 547, 618, 725, 4328], "top": [537, 614, 959, 1020, 1421, 3540], "end": [650, 707, 740, 1253, 1563, 3584]}, "note": "The top's unstable mode needs atoms that are held here, so it isn't among these, and the top's zero-point term keeps a mode too many.", "zero_point_energy_to_add_eV": {"barrier": {"H": 0.076, "D": 0.054}, "reverse_barrier": {"H": -0.025, "D": -0.018}, "reaction_energy": {"H": 0.101, "D": 0.072}}}, "electrons_in_HSE06": {"gap of InP, eV": 1.32, "start": {"iao_charges": {"H263": 0.03, "H264": 0.04, "O110": -0.88, "Al210": 1.27}}, "top": {"iao_charges": {"H263": -0.29, "H264": 0.38, "O110": -0.76, "Al210": 1.17}}, "end": {"iao_charges": {"H263": -0.24, "H264": 0.37, "O110": -0.79, "Al210": 1.25}}}, "ends_in_HSE06": {"start": [{"atom": "H263", "bonds_angstrom": {"H264": 0.747}}, {"atom": "H264", "bonds_angstrom": {"H263": 0.747}}, {"atom": "O110", "bonds_angstrom": {"Al248": 1.727, "Al210": 1.949, "In98": 2.07}, "bond_angles_degrees": [95.6, 116.4, 128.6]}, {"atom": "Al210", "bonds_angstrom": {"O113": 1.842, "O167": 1.9, "O217": 1.917, "O110": 1.949, "O134": 1.966, "O176": 2.008}}], "end": [{"atom": "H263", "bonds_angstrom": {"In98": 1.868, "Al248": 1.904, "Al210": 1.921}, "bond_angles_degrees": [100.6, 118.2, 140.6]}, {"atom": "H264", "bonds_angstrom": {"O110": 0.963}}, {"atom": "O110", "bonds_angstrom": {"H264": 0.963, "Al248": 1.822, "In103": 2.311}, "bond_angles_degrees": [94.3, 96.9, 117.4]}, {"atom": "Al210", "bonds_angstrom": {"O113": 1.824, "O217": 1.845, "O167": 1.908, "H263": 1.921, "O134": 1.929, "O176": 1.949}}]}, "near_atoms_in_HSE06_angstrom": {"start": {"H264": [1.77, -0.23, 1.77], "O110": [-0.75, -0.54, 1.26], "H263": [2.16, 0.4, 1.87], "Al248": [-0.65, 0.96, 2.11], "In98": [-2.05, -1.07, -0.26], "P90": [-0.43, -2.44, -1.49], "P93": [2.35, 0.74, -1.29], "In103": [1.19, 2.59, 0.0], "O115": [0.68, 2.14, 2.01], "In85": [0.85, -0.67, -2.84], "O176": [-0.41, 0.14, 3.67], "Al210": [-0.78, -1.66, 2.85], "O137": [-2.0, 2.06, 1.83], "O108": [2.63, -2.47, 1.24], "In102": [3.75, -0.92, 0.22], "O167": [1.08, -1.73, 3.24], "O113": [-0.82, -3.2, 1.84], "O107": [-3.63, -1.86, 0.89], "O134": [-2.55, -0.98, 3.35], "H114": [4.56, 0.08, 1.36], "Al130": [1.54, -0.23, 4.22], "Al145": [-4.03, -1.02, 2.38], "Al241": [2.81, -2.49, 3.06], "Al252": [-2.11, 0.16, 4.73], "O229": [1.74, 1.56, 4.6], "O182": [3.37, -0.86, 3.82], "O217": [-0.89, -2.71, 4.45], "Al180": [-1.18, -4.85, 2.4], "Al138": [0.79, -2.82, 4.91]}, "top, those over 0.1 Å from the start": {"H264": [0.0, 0.0, 0.0], "O110": [-0.71, 0.63, 0.16], "H263": [-0.14, -1.23, 1.31], "Al248": [-0.67, 1.08, 1.9], "In98": [-2.33, -0.79, -0.57], "P90": [-0.59, -2.22, -1.57], "O115": [0.78, 2.07, 1.98], "In85": [0.82, -0.53, -2.92], "O176": [-0.63, 0.15, 3.38], "Al210": [-0.69, -1.72, 2.94], "O137": [-2.05, 2.17, 1.8], "O108": [2.64, -2.36, 1.27], "In102": [3.73, -0.78, 0.26], "O167": [1.17, -1.65, 3.36], "O113": [-0.69, -3.35, 2.03], "O107": [-3.61, -1.79, 0.78], "O134": [-2.56, -1.16, 3.32], "H114": [4.43, 0.26, 1.44], "Al130": [1.87, -0.3, 4.35], "Al252": [-2.09, 0.11, 4.62], "O182": [3.51, -0.9, 3.84], "O217": [-0.81, -2.67, 4.55], "Al180": [-1.11, -5.01, 2.5], "Al138": [0.87, -2.83, 4.98]}, "end, those over 0.1 Å from the start": {"H264": [0.39, 0.04, -0.13], "O110": [-0.25, 0.72, 0.12], "H263": [-1.36, -0.75, 1.47], "Al248": [-0.6, 0.95, 1.89], "In98": [-2.1, -0.98, -0.23], "P90": [-0.42, -2.35, -1.41], "P93": [2.48, 0.77, -1.36], "O115": [0.79, 2.07, 2.05], "O176": [-0.48, 0.1, 3.48], "Al210": [-0.85, -1.76, 3.02], "O134": [-2.61, -1.08, 3.45], "H114": [4.42, 0.09, 1.47], "O217": [-0.9, -2.8, 4.54]}}, "run_times": ["r²SCAN relaxation in our DFT code (262 atoms): 101 s on 16 vCPUs (AMD EPYC).", "r²SCAN single point with a search for lower states in our DFT code, 4 runs (262 to 264 atoms): 168 to 300 s each on 16 vCPUs (AMD EPYC, Intel Xeon).", "sketches of the reaction's routes from a model of springs: 4 s on 2 vCPUs (AMD EPYC).", "searches for saddles and their ends with a learned potential, and not DFT (264 atoms): 31 s on one shared H100.", "r²SCAN single point in our DFT code, 2 runs (264 atoms): 67 to 114 s each on 16 vCPUs (Intel Xeon).", "r²SCAN relaxation of a reaction's end in our DFT code, 4 runs (264 atoms): 444 to 604 s each on 16 vCPUs (AMD EPYC, Intel Xeon).", "search of the reaction's routes with the learned potential PET-MAD (264 atoms): 959 s on 16 vCPUs (AMD EPYC).", "r²SCAN elastic band in our DFT code (264 atoms): 1,665 s on 32 vCPUs (Intel Xeon).", "HSE06 relaxation in our DFT code (262 atoms): 233 s on 32 vCPUs (AMD EPYC).", "HSE06 single point with a search for lower states in our DFT code (262 atoms): 54 s on one H200.", "HSE06 relaxation of a reaction's end in our DFT code, 2 runs (264 atoms): 270 to 512 s each on 32 vCPUs (AMD EPYC, Intel Xeon).", "HSE06 elastic band in our DFT code (264 atoms): 4,335 s on 32 vCPUs (AMD EPYC).", "HSE06 single point with a search for lower states in our DFT code, 3 runs (264 atoms): 896 to 1,524 s each on 32 vCPUs (AMD EPYC, Intel Xeon).", "HISS single point with a search for lower states in our DFT code, 3 runs (264 atoms): 752 to 1,190 s each on 32 vCPUs (AMD EPYC, Intel Xeon).", "HISS single point with a search for lower states in our DFT code (262 atoms): 61 s on one H200.", "RPBE single point with a search for lower states in our DFT code, 4 runs (262 to 264 atoms): 147 to 456 s each on 16 vCPUs (AMD EPYC, Intel Xeon, Intel Xeon 6975P-C).", "r²SCAN+rVV10 single point with a search for lower states in our DFT code, 4 runs (262 to 264 atoms): 198 to 317 s each on 16 vCPUs (AMD EPYC, Intel Xeon).", "r²SCAN displacements of hydrogen in our DFT code, 3 runs (264 atoms): 456 to 751 s each on 16 vCPUs (AMD EPYC, Intel Xeon)."]}